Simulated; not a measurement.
{"formula": "GaBO3", "space_group": "R-3c", "property": "orbital make-up of the electronic states", "method": {"name": "r²SCAN, with Löwdin's projections of the states", "program": "our DFT code", "known_error": "In our tests on 61 crystals, our DFT code and VASP agreed within 0.05 eV on a centre and 1 point on a share nine times in ten, but another choice of orbitals often changes a share by 10 to 60% of itself, and typically moves a centre by 0.1 eV, or by 0.3 for an early metal's d and 0.7 for a metal's p."}, "notes": ["Our DFT code projects the states on free atoms' orbitals, made orthogonal by Löwdin's method, and our own script averages over energy, so counts and shares are approximate.", "A shell's centre is the mean energy of the middle 80% of its filled states, over all its element's atoms, and its marks are the means around their 10% and 90% points. Its count includes its share of the bonds, so a formally empty shell has one too.", "What a shell has below the lowest energy that is counted, as in the 2s bands of N, O and F, is left out, so its count can be short.", "Energies are from the valence-band top, and states are counted down to −12 eV, or −17 for Ga 4s. A shell may have gaps between its marks, so its centre is a mean and needn't be a level. Weight in a distant band can pull a mark far out, and the centre too.", "The shares of the highest filled and the lowest empty state are means over any states that are degenerate with them. Those within 0.3 eV can differ, since a flatter band nearby can outweigh that state.", "The remaining notes are on the crystal's structure and ground state.", "The gap in r²SCAN is typically 20 to 30% too narrow, by our tests."], "caution": "Some of these results are doubtful; see the notes after them.", "values": {"filled_shells": {"Ga 4s": {"electrons_per_atom": 0.5, "centre_eV": -6.4, "lower_mark_eV": -7.5, "upper_mark_eV": -3.0}, "Ga 4p": {"electrons_per_atom": 0.8, "centre_eV": -4.3, "lower_mark_eV": -6.4, "upper_mark_eV": -1.8}, "B 2p": {"electrons_per_atom": 1.0, "centre_eV": -4.53, "lower_mark_eV": -6.6, "upper_mark_eV": -2.0}, "O 2p": {"electrons_per_atom": 4.9, "centre_eV": -2.91, "lower_mark_eV": -6.4, "upper_mark_eV": -0.4}}, "shares_within_0.3_eV_of_the_valence_band_top_percent": {"O 2p": 96, "B 2p": 1, "Ga 4p": 1, "the rest": 1}, "shares_within_0.3_eV_of_the_conduction_band_bottom_percent": {"Ga 4s": 52, "O 2p": 6, "B 2p": 4, "Ga 4p": 3, "the rest": 36}, "shares_of_the_highest_filled_state_percent": {"O 2p": 99, "the rest": 1}, "shares_of_the_lowest_empty_state_percent": {"Ga 4s": 55, "O 2p": 4, "the rest": 41}}, "structure": {"cell": {"a": 4.572, "c": 14.198}, "sites": [["Ga", "6b", 0, 0, 0], ["B", "6a", 0, 0, 0.25], ["O", "18e", 0.301, 0, 0.25]], "relaxed_in": "r²SCAN", "starting_structure": "a measured one from the Crystallography Open Database"}, "ground_state": {"method": "r²SCAN", "program": "our DFT code", "energy_above_hull_meV_per_atom": 0, "magnetic_order": "none"}, "notes_on_the_results": {"notes": ["The rest of the states lies in shells that aren't named, such as most elements' outer s, or in no orbital, as between the atoms. At the lowest empty state it is so large that the named shells are a poor description."]}, "run_times": {"this_property": ["Our DFT code, r²SCAN single point with density of states (10 atoms, 7×7×7 k-mesh, 15×15×15 k-mesh for the density of states): 6 s on 16 vCPUs (AMD EPYC)."]}}